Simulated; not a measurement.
{"material": "amorphous SiO₂/largely crystalline HfO₂ with an oxide layer of 50% B and 50% V", "family": "dipole layers between amorphous silica and largely crystalline hafnia", "design": {"dopant": "B", "codopant": "V", "share": 50}, "added_cations_1e14_per_cm2": {"B": 3.63, "V": 3.63}, "method": "Learned potentials made this structure. NEP89 quenched the two films, and PET-MAD relaxed them, and then, with every mass set to 25 u, melted the middle of the stack at 5000 K, held it at 3200 K for 4.5 ps, cooled it to 1400 K in 9 ps and then to 100 K, and relaxed it. r²SCAN at 500 eV (PAW, Γ point, dipole correction) then relaxed it for up to 12 steps, towards 0.12 eV/Å. Atoms tagged 0 stayed where the potentials put them, and those tagged 2 moved as one body. The undoped stacks' and crystalline oxides' values were calculated beforehand in the DFT code, with the same PAW files. A threshold shift is the vacuum step of a blank, which is the same stack with a layer of HfO₂, less this stack's.", "check_against_measurements": "This method missed its check: for six elements, differences between mean shifts were 0.32 V off, where 0.25 was allowed and predicting no change gives 0.44. That supports a large change's direction, and not its size. The other quantities are unchecked. No measured shift was compared for B. No measured shift was compared for V.", "limits": "There is no silicon channel, gate metal or fixed charge, and the layer was put at the interface by hand. The potentials have no explicit long-range electrostatics. PET-MAD's energies favour large dipoles more than r²SCAN's do, so it probably exaggerates differences between layers. The slab's free faces can set its gap. The melt's height is fixed by an assumed volume for each oxide, which the added thickness mostly repeats.", "note": "This is one small glass. Its step scatters from glass to glass by 0.6 to 1.2 V, depending on the layer, so only the mean of many is a prediction. A state's shares are as the DFT code divides it among the atoms, and another division would give other shares.", "zero_of_the_shifts": "The blank only adds HfO₂ to HfO₂, which should shift nothing, yet its vacuum step lies 0.26 ± 0.05 V from that of the stack with no layer, for an unknown cause. So the zero of these shifts is unsure by about that much, and those from the blank were mostly more negative than the measured ones. This layer's mean shift is negative from the blank and positive from the stack with no layer, so the calculation doesn't show which way it moves a threshold.", "threshold_shift_of_all_cells_V": {"mean": -0.164, "standard_error": 0.074, "cells": 119, "mean_from_the_stack_with_no_layer": 0.111}, "r2SCAN": {"vacuum_step_hafnia_less_silica_eV": -1.069, "slab_gap_eV": 2.111, "highest_filled_state_shares": {"Si": 0.0, "O": 0.95, "Hf": 0.04, "V": 0.0, "B": 0.0}, "lowest_empty_state_shares": {"Si": 0.0, "O": 0.25, "Hf": 0.04, "V": 0.71, "B": 0.0}, "threshold_shift_V": -0.726, "largest_force_left_eV_per_angstrom": 0.109, "dopants": {"B": {"effective_coordination_number": 2.87, "oxygen_bond_angstrom": 1.361, "share_of_its_oxygens_on_Si": 0.0, "share_of_its_oxygens_on_Hf": 0.6}, "V": {"effective_coordination_number": 3.99, "oxygen_bond_angstrom": 1.727, "share_of_its_oxygens_on_Si": 0.12, "share_of_its_oxygens_on_Hf": 0.65}}, "Si_O_Si_bridges": 47, "oxygens_on_one_Si": 2, "O_O_bonds": 0}, "structure_from_the_learned_potentials": {"cell_angstrom": [10.5, 10.5, 29.0], "elements": "Si O O Si O O Si O O O O O O O O O O O Si Si O Si O O O O Si Si O O Si O O Si Si O Si O Si Si O O O O Si Si O O O O O O O Si Si O O O Si Si Si O O Si O O O Si O O O Si O O O O Hf O O O O Hf O O O O Hf O O O O O O Hf O Hf O O Hf O O O O Hf Hf Hf Hf Hf O Hf Hf Hf Hf O Hf Hf Hf O Hf O O O O Hf O Hf O O O O O O O O O O Hf O O Hf O Hf O O O O O O O V O B O O V O O O V B O V O B O O B O", "tags": "001001101000110110010000100110111011001001111000011011011100100101110101111211211112112222121222212212221121211121221122111221112212122211222112111111111111111111111111", "positions_angstrom": [[9.808, 4.388, 5.893], [6.827, 3.411, 7.687], [8.9, 9.199, 11.611], [0.954, 9.727, 6.341], [6.502, 7.398, 5.345], [4.898, 6.775, 9.771], [3.005, 4.514, 9.057], [2.878, 5.903, 8.249], [8.47, 7.322, 9.713], [0.759, 0.532, 5.355], [5.803, 4.938, 5.897], [9.678, 7.114, 7.348], [5.386, 5.621, 12.094], [6.077, 1.986, 9.615], [9.866, 4.404, 7.508], [2.972, 8.304, 9.173], [9.786, 1.013, 11.721], [4.779, 7.23, 7.182], [6.358, 0.833, 6.329], [8.61, 0.162, 11.021], [8.28, 4.0, 5.499], [10.03, 7.358, 5.785], [0.396, 3.266, 5.4], [7.738, 0.859, 7.227], [6.236, 4.573, 9.887], [0.888, 8.255, 5.659], [6.811, 3.658, 6.09], [10.266, 8.471, 12.109], [3.133, 9.947, 11.239], [4.859, 0.7, 7.045], [0.017, 4.124, 8.979], [3.216, 7.316, 11.658], [4.044, 8.954, 16.685], [3.263, 0.778, 7.479], [5.813, 3.398, 8.898], [3.29, 4.862, 10.632], [3.914, 7.117, 8.525], [10.159, 9.804, 7.363], [6.031, 1.783, 11.222], [6.037, 6.415, 6.54], [4.265, 3.652, 8.506], [0.041, 3.149, 12.694], [6.524, 3.131, 12.017], [1.597, 3.798, 8.826], [4.199, 6.141, 11.11], [0.844, 1.93, 6.205], [7.196, 6.24, 7.698], [6.655, 10.052, 5.348], [10.175, 5.834, 5.219], [1.791, 1.795, 11.147], [10.209, 5.433, 9.875], [2.39, 1.992, 6.768], [0.969, 8.647, 11.021], [3.14, 0.97, 10.721], [7.415, 8.677, 5.742], [5.38, 4.391, 14.892], [10.074, 2.917, 10.004], [3.224, 0.965, 9.095], [9.21, 0.554, 7.874], [8.287, 7.394, 8.117], [0.241, 2.241, 11.334], [6.299, 2.237, 5.484], [8.869, 8.301, 5.097], [2.564, 8.526, 10.756], [10.222, 1.77, 7.405], [8.019, 5.32, 11.498], [7.111, 0.601, 11.486], [6.563, 4.659, 11.455], [7.6, 8.695, 7.384], [8.886, 0.289, 9.429], [2.43, 9.941, 7.009], [9.125, 6.236, 10.764], [4.676, 5.099, 17.75], [0.862, 0.597, 15.092], [1.067, 0.518, 18.004], [6.28, 9.042, 23.891], [1.228, 2.057, 16.499], [3.918, 0.186, 18.069], [2.781, 9.045, 23.893], [10.0, 5.42, 20.246], [8.259, 0.898, 18.15], [4.872, 2.979, 16.229], [4.638, 6.648, 15.322], [4.526, 6.64, 21.889], [9.815, 0.261, 20.22], [5.583, 1.383, 15.395], [4.524, 2.642, 23.465], [9.778, 6.604, 23.85], [1.028, 9.364, 22.08], [2.778, 3.79, 23.903], [8.372, 8.23, 19.08], [6.275, 1.349, 23.836], [9.041, 7.616, 15.477], [2.778, 10.479, 22.36], [1.02, 1.394, 21.88], [6.28, 10.48, 22.363], [4.524, 1.389, 21.879], [0.846, 3.03, 18.257], [9.779, 10.484, 22.366], [9.78, 9.047, 23.898], [3.002, 2.664, 20.039], [4.529, 9.362, 22.074], [8.028, 1.393, 21.884], [4.53, 7.896, 23.47], [2.335, 9.292, 18.073], [9.521, 9.707, 18.552], [1.025, 2.642, 23.47], [4.546, 1.247, 19.737], [6.273, 3.79, 23.893], [1.223, 1.662, 19.834], [6.894, 7.376, 20.013], [7.81, 1.845, 19.872], [8.031, 7.896, 23.47], [6.233, 5.481, 20.188], [6.276, 5.23, 22.369], [2.777, 5.231, 22.375], [1.313, 6.57, 19.588], [2.666, 0.077, 20.176], [1.029, 7.898, 23.475], [9.776, 1.351, 23.84], [6.091, 2.84, 20.104], [2.821, 5.354, 20.212], [10.449, 3.296, 15.514], [9.778, 5.234, 22.376], [8.031, 6.642, 21.888], [4.556, 4.257, 19.544], [1.273, 8.821, 16.313], [6.357, 0.295, 20.244], [8.029, 4.116, 22.083], [8.032, 9.365, 22.078], [9.849, 2.838, 20.12], [2.778, 6.603, 23.846], [2.922, 2.64, 15.951], [2.774, 1.348, 23.831], [1.027, 4.117, 22.088], [6.281, 6.6, 23.84], [7.286, 0.699, 16.14], [4.664, 2.619, 18.203], [4.523, 4.113, 22.078], [8.026, 2.644, 23.47], [9.775, 3.793, 23.902], [4.685, 7.063, 17.348], [6.863, 6.175, 14.511], [1.024, 6.645, 21.892], [0.515, 5.432, 18.116], [7.16, 9.448, 14.953], [4.446, 1.566, 11.496], [5.338, 7.913, 19.098], [7.065, 2.854, 16.728], [7.437, 7.836, 15.415], [7.966, 5.005, 16.282], [7.803, 3.908, 17.073], [0.674, 8.499, 19.072], [6.708, 7.456, 16.894], [10.048, 4.224, 18.942], [9.877, 6.907, 12.024], [8.595, 1.706, 14.495], [8.403, 4.411, 14.024], [0.167, 9.554, 15.296], [4.787, 9.949, 17.277], [9.368, 10.01, 16.398], [9.504, 3.035, 14.137], [6.095, 10.165, 17.336], [5.462, 5.723, 14.876], [0.159, 8.935, 13.612], [2.788, 7.332, 18.332], [7.747, 5.142, 14.942], [8.402, 3.923, 18.329]]}, "structure_after_r2SCAN": {"cell_angstrom": [10.5, 10.5, 29.0], "elements": "Si O O Si O O Si O O O O O O O O O O O Si Si O Si O O O O Si Si O O Si O O Si Si O Si O Si Si O O O O Si Si O O O O O O O Si Si O O O Si Si Si O O Si O O O Si O O O Si O O O O Hf O O O O Hf O O O O Hf O O O O O O Hf O Hf O O Hf O O O O Hf Hf Hf Hf Hf O Hf Hf Hf Hf O Hf Hf Hf O Hf O O O O Hf O Hf O O O O O O O O O O Hf O O Hf O Hf O O O O O O O V O B O O V O O O V B O V O B O O B O", "tags": "001001101000110110010000100110111011001001111000011011011100100101110101111211211112112222121222212212221121211121221122111221112212122211222112111111111111111111111111", "positions_angstrom": [[9.808, 4.388, 5.893], [6.827, 3.411, 7.687], [8.985, 9.265, 11.64], [0.954, 9.727, 6.341], [6.502, 7.398, 5.345], [4.902, 6.764, 9.759], [3.014, 4.519, 9.062], [2.878, 5.903, 8.249], [8.485, 7.357, 9.713], [0.759, 0.532, 5.355], [5.803, 4.938, 5.897], [9.678, 7.114, 7.348], [5.418, 5.657, 12.079], [6.099, 2.001, 9.632], [9.866, 4.404, 7.508], [3.011, 8.327, 9.15], [9.835, 1.102, 11.707], [4.779, 7.23, 7.182], [6.358, 0.833, 6.329], [8.666, 0.217, 11.037], [8.28, 4.0, 5.499], [10.03, 7.358, 5.785], [0.396, 3.266, 5.4], [7.738, 0.859, 7.227], [6.244, 4.579, 9.884], [0.888, 8.255, 5.659], [6.811, 3.658, 6.09], [10.367, 8.528, 12.069], [3.174, 9.942, 11.238], [4.859, 0.7, 7.045], [0.029, 4.161, 8.971], [3.227, 7.328, 11.638], [4.489, 9.314, 16.501], [3.263, 0.778, 7.479], [5.817, 3.401, 8.902], [3.309, 4.864, 10.636], [3.914, 7.117, 8.525], [10.159, 9.804, 7.363], [6.07, 1.804, 11.241], [6.037, 6.415, 6.54], [4.265, 3.652, 8.506], [0.292, 3.293, 12.539], [6.548, 3.166, 12.017], [1.605, 3.815, 8.825], [4.212, 6.15, 11.108], [0.844, 1.93, 6.205], [7.196, 6.24, 7.698], [6.655, 10.052, 5.348], [10.175, 5.834, 5.219], [1.843, 1.785, 11.058], [10.232, 5.467, 9.877], [2.39, 1.992, 6.768], [0.993, 8.647, 10.896], [3.198, 0.959, 10.708], [7.415, 8.677, 5.742], [5.838, 4.733, 14.727], [10.08, 2.934, 9.954], [3.284, 0.946, 9.087], [9.21, 0.554, 7.874], [8.287, 7.394, 8.117], [0.319, 2.278, 11.25], [6.299, 2.237, 5.484], [8.869, 8.301, 5.097], [2.596, 8.537, 10.724], [10.222, 1.77, 7.405], [8.039, 5.364, 11.47], [7.166, 0.64, 11.507], [6.589, 4.688, 11.445], [7.6, 8.695, 7.384], [8.904, 0.304, 9.436], [2.43, 9.941, 7.009], [9.158, 6.286, 10.767], [5.159, 5.476, 17.566], [1.27, 0.832, 14.868], [1.543, 0.833, 17.791], [6.83, 9.432, 23.666], [1.695, 2.313, 16.262], [4.351, 0.626, 17.792], [3.331, 9.435, 23.668], [10.532, 5.77, 20.018], [8.763, 1.234, 17.958], [5.336, 3.263, 16.008], [5.147, 7.021, 15.133], [5.076, 7.029, 21.664], [10.345, 0.645, 20.005], [6.052, 1.655, 15.216], [5.074, 3.031, 23.24], [10.328, 6.993, 23.625], [1.578, 9.754, 21.855], [3.328, 4.18, 23.678], [8.83, 8.627, 18.923], [6.826, 1.738, 23.611], [9.526, 7.903, 15.426], [3.328, 10.869, 22.135], [1.57, 1.784, 21.655], [6.83, 10.87, 22.138], [5.074, 1.779, 21.655], [1.352, 3.343, 18.007], [10.329, 10.873, 22.141], [10.33, 9.437, 23.673], [3.536, 3.006, 19.803], [5.079, 9.752, 21.849], [8.578, 1.782, 21.659], [5.08, 8.285, 23.245], [2.836, 9.651, 17.936], [10.033, 10.044, 18.374], [1.576, 3.031, 23.245], [5.096, 1.596, 19.49], [6.823, 4.18, 23.668], [1.754, 2.023, 19.606], [7.322, 7.785, 19.821], [8.364, 2.235, 19.652], [8.581, 8.286, 23.246], [6.751, 5.873, 19.958], [6.826, 5.62, 22.144], [3.327, 5.621, 22.151], [1.818, 6.909, 19.392], [3.204, 0.413, 19.939], [1.579, 8.288, 23.25], [10.326, 1.741, 23.616], [6.632, 3.204, 19.878], [3.352, 5.719, 20.0], [10.82, 3.514, 15.367], [10.328, 5.623, 22.152], [8.581, 7.032, 21.663], [5.086, 4.616, 19.338], [1.708, 9.105, 16.159], [6.899, 0.668, 20.024], [8.579, 4.506, 21.858], [8.582, 9.754, 21.853], [10.42, 3.217, 19.927], [3.328, 6.992, 23.621], [3.383, 2.918, 15.728], [3.324, 1.738, 23.606], [1.577, 4.507, 21.863], [6.831, 6.99, 23.616], [7.748, 0.987, 16.006], [5.215, 2.988, 17.98], [5.074, 4.503, 21.853], [8.576, 3.034, 23.245], [10.326, 4.182, 23.677], [5.135, 7.426, 17.166], [7.358, 6.482, 14.351], [1.574, 7.034, 21.667], [1.057, 5.754, 17.893], [7.627, 9.705, 14.847], [4.486, 1.565, 11.507], [5.767, 8.324, 18.905], [7.566, 3.163, 16.507], [7.921, 8.109, 15.332], [8.45, 5.325, 16.123], [8.3, 4.206, 16.888], [1.171, 8.839, 18.922], [7.196, 7.721, 16.813], [10.584, 4.564, 18.71], [9.919, 6.969, 12.022], [8.974, 1.871, 14.339], [8.72, 4.569, 13.897], [0.583, 9.787, 15.14], [5.226, 10.329, 17.067], [9.825, 10.304, 16.248], [9.842, 3.225, 14.019], [6.54, 10.49, 17.207], [5.945, 6.064, 14.711], [0.444, 9.072, 13.478], [3.271, 7.684, 18.144], [8.178, 5.409, 14.792], [8.926, 4.196, 18.132]]}, "run_times": ["melt and quench of 2 cells with the learned potential PET-MAD, 64 runs (168 atoms): 3,073 to 8,856 s each on 4 vCPUs (AMD EPYC, Intel Xeon).", "r²SCAN relaxation, 128 runs (168 atoms): 133 to 904 s each on 16 vCPUs (AMD EPYC, Intel Xeon).", "HSE06 single point, 4 runs (168 atoms): 426 to 1,150 s each on 16 vCPUs (AMD EPYC, Intel Xeon)."]}